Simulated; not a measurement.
{"subject": "A step of wet etching: the Si–N bond of SiF₃–NHSiH₃, attacked in water by water, with 1 further water molecule", "context": "The cluster is a free molecule that stands for one site of silicon nitride, with no lattice to hold it. The etchant is met in rinses and every aqueous bath. Clusters and etchants are crossed systematically, so this needn't be a workable etch, and one step's rate isn't a film's etch rate.", "cluster_smiles": "F[Si:1](F)(F)[NH:2][SiH3]", "etchant_smiles": "[OH2:3]", "numbered_atoms": "1 is the centre, 2 leaves it, and 3 or an atom like it attacks. Protons on N, O, S and halogens are free to move, so the names are of the starting forms.", "total_charge": 0, "method": {"search": "A learned potential (OrbMol-v2), with a correction for the solvent that we fitted to DFT, searched at random for the complexes, intermediates and saddles, with protons passing directly or by way of the other molecules. It kept only paths on which the named etchant breaks the named bond, though a water may bind the centre too, and which leave the cluster's other bonds whole. So an attack by another of the molecules, on another bond or on a capping group may be faster. Most of that search ran on a quicker network that we taught to copy the potential, which then refined the lowest. All structures are closed shells, so no path by way of radicals, or of the solid's own electrons and holes, was searched.", "structures_and_vibrations": "B3LYP-D4 in PySCF, in a C-PCM continuum of water with SMD's radii (but at least 2 Å for metals), then converged the lowest candidates, followed each saddle downhill to both its ends by relaxations in short steps, and gave the vibrations, by differences of its forces. Its basis is def2-SVP on H to F, and def2-TZVP on heavier atoms without the main groups' f functions, with diffuse functions on N, chalcogens and halogens. Every structure, vibration and energy here is from DFT or beyond. ", "energies": "Final energies are single points by PySCF, in the def2-TZVPD basis with density fitting, in SMD's continuum of water at 25 °C, with SMD18's radii for Br and I and at least 2 Å for each metal. Elements past Kr have def2's scalar-relativistic core potentials, and there is no other relativity, no spin–orbit coupling and no counterpoise correction. The second continuum is C-PCM, with 1.2 times the van der Waals radii (1.32 Å for H, and at least 2.4 Å for metals) and no surface tensions. The values in a vacuum are on the same structures. There most ions with two or more negative charges don't bind their last electrons, which only the basis holds in. CCSD(T) is a composite estimate of its basis limit in a vacuum, with ωB97M-V's solvation energy added: Hartree–Fock in quadruple zeta, MP2's correlation extrapolated from triple and quadruple zeta (both by PySCF), and Psi4's DLPNO-CCSD(T) less its local MP2 in triple zeta, with its normal cut-offs, but for a tight one on pairs and looser ones on triples. The bases are jun-cc-pV(n+d)Z for H, B to F and Al to Cl, cc-pwCVnZ for the d block, and aug-cc-pwCVnZ less its highest diffuse shell for the heavier p block, with core potentials from Cu on. The d block's outer cores and the heavier p block's d shells are correlated, and other cores are frozen. On 14 small reactions of ours, the local approximation was 0.014 eV (0.6% of their mean size) from canonical CCSD(T) on average, and at most 0.04 eV (3%), and bound every complex a little too weakly.", "charges_and_bond_orders": "Charges, Wiberg's bond orders (both in intrinsic atomic orbitals) and frontier levels are ωB97M-V's in SMD. Atoms are numbered by their lines in that point's own structure, and angles are in degrees.", "free_energies": "A free energy adds to each method's energy the zero-point and thermal terms of a rigid rotor and harmonic oscillator, with Grimme's free-rotor entropy for soft modes, at 1 mol/L. Each state is the lowest arrangement that was found for it, with no symmetry number or entropy of conformers, so values are for one bond. Changes of conformer and of hydrogen bonds, the moves of protons away from an intermediate's centre or within the reactants' and products' complexes, and a metal's uptake of water are all taken to be fast.", "barriers_and_rates": "The barrier is the largest rise in free energy along the path, from the separate reactants, their complex, or any intermediate that is reached before that rise's top. B3LYP-D4, with estimated thermal terms, judges which minima off the path are so reached. But where such a minimum seemed deep enough to raise the barrier, and its way in lay within about 30 kJ/mol of that top, ωB97M-V at 25 °C settles it for all methods. Every method's barrier is along the path that is lowest by ωB97M-V, which needn't be its own lowest. Rates are Eyring's, with no tunnelling or recrossing. The continuum is that of pure water at 25 °C at every temperature, which is a rough stand-in for a hot or concentrated bath, and its own entropy is counted in the energy. Bringing molecules together costs a gas's entropy here, so a barrier from the separate reactants probably grows too fast with temperature, by roughly 15 kJ/mol in 100 K, and these rates give no reliable activation energy."}, "known_errors": "These calculations missed their check against measurements, in every method. On 31 measured rates of molecules in water, ωB97M-V's barriers are 13 kJ/mol (17%) off on average, which is over a hundredfold in rate. It orders 49 of 53 clearly different pairs of molecules' rates rightly, but its differences are about as far off as the measured ones are large. Against 19 etch rates of Si, Ge and their compounds, each taken as one site's barrier, it's 27 kJ/mol (30%) off, and orders only 16 of 21 clear pairs rightly, so it doesn't predict selectivities. Its 22 activation energies are 30 kJ/mol (51%) too low on average. No molecule tested an oxidation, fluoride's attack on Si, or any bond of Si or Ge but Si–O, and nothing tested HfO₂, ZrO₂, a low-k film or any III–V compound but AlN. For Si–N bonds, ωB97M-V's barriers are 38 kJ/mol (40%) too low on average against six etch rates of silicon nitride, and they wrongly make it faster than silica in dilute HF. In our own tests, three new searches in place of the one, with an earlier and less thorough way of following them up, moved 102 barriers by 4 kJ/mol (6%) on average, 13 of them by over 10, and by at most 26. Converging and vibrating the structures again in a triple-zeta basis on every atom moved 21 smaller cases' barriers by 1.2 kJ/mol (1.4%) on average, and by at most 4. The forces leave out the grid's response. Adding it, on a finer grid, moved 34 structures' free energies by 0.3 kJ/mol on average (0.4% of a typical barrier), and by at most 3.", "separate_reactants": {"about": "The zero of every level is the cluster alone at 1 mol/L, and the etchant together with its waters at 27.7 mol/L, which is pure water's 55.3 shared among such clusters, each in the continuum.", "cluster": {"centre": "Si2", "centre's_charge": 2.09, "centre's_neighbours": [{"atoms": "Si2–N5", "group": "NH(Si), which leaves", "length_ang": 1.665, "bond_order": 0.86, "charge": -1.22, "hydrogen_bonds_accepted": 0}, {"atoms": "Si2–F1", "group": "F", "length_ang": 1.595, "bond_order": 0.65, "charge": -0.57, "hydrogen_bonds_accepted": 0, "angle_from_the_leaving_atom": 115}, {"atoms": "Si2–F3", "group": "F", "length_ang": 1.59, "bond_order": 0.65, "charge": -0.57, "hydrogen_bonds_accepted": 0, "angle_from_the_leaving_atom": 111}, {"atoms": "Si2–F4", "group": "F", "length_ang": 1.592, "bond_order": 0.65, "charge": -0.57, "hydrogen_bonds_accepted": 0, "angle_from_the_leaving_atom": 113}], "highest_filled_eV": -10.574, "lowest_empty_eV": 0.729, "imaginary_modes_counted_as_real_per_cm": ["52i"]}, "etchant_with_its_waters": {"molecules": "2 H₂O", "highest_filled_eV": -11.431}}, "mechanism": "associative: the centre takes a new group, and the bond breaks afterwards", "lowest_path_found": [{"point": "the reactants' complex", "molecules": "Si₂H₄NF₃ + 2 H₂O", "free_energy_at_25_C_kJ_per_mol": {"ωB97M-V": 17.9, "PBE0-D3(BJ)": 14.9, "r²SCAN-D4": 14.3, "LC-ωPBE-D3(BJ)": 18.7, "CCSD(T)": 19.9, "ωB97M-V in C-PCM": 18.2}, "energy_without_thermal_terms_by_ωB97M-V_kJ_per_mol": -17.6, "centre": "Si2", "centre's_charge": 2.07, "centre's_neighbours": [{"atoms": "Si2–N5", "group": "NH(Si), which leaves", "length_ang": 1.66, "bond_order": 0.88, "charge": -1.23, "hydrogen_bonds_accepted": 0}, {"atoms": "Si2–F1", "group": "F", "length_ang": 1.597, "bond_order": 0.64, "charge": -0.57, "hydrogen_bonds_accepted": 0, "angle_from_the_leaving_atom": 115}, {"atoms": "Si2–F3", "group": "F", "length_ang": 1.593, "bond_order": 0.65, "charge": -0.57, "hydrogen_bonds_accepted": 0, "angle_from_the_leaving_atom": 112}, {"atoms": "Si2–F4", "group": "F", "length_ang": 1.595, "bond_order": 0.65, "charge": -0.57, "hydrogen_bonds_accepted": 0, "angle_from_the_leaving_atom": 113}], "imaginary_modes_counted_as_real_per_cm": ["14i"]}, {"point": "saddle 1", "what": "Between the two ends of its descents, Si2–O7 forms.", "unstable_mode_per_cm": "36i", "that_mode_mostly_changes": ["Si2–O7"], "free_energy_at_25_C_kJ_per_mol": {"ωB97M-V": 20.1, "PBE0-D3(BJ)": 21.4, "r²SCAN-D4": 18.3, "LC-ωPBE-D3(BJ)": 24.0, "CCSD(T)": 22.4, "ωB97M-V in C-PCM": 19.2}, "energy_without_thermal_terms_by_ωB97M-V_kJ_per_mol": -17.5, "centre": "Si2", "centre's_charge": 2.06, "centre's_neighbours": [{"atoms": "Si2–N5", "group": "NH(Si), which leaves", "length_ang": 1.665, "bond_order": 0.87, "charge": -1.22, "hydrogen_bonds_accepted": 0}, {"atoms": "Si2–F1", "group": "F", "length_ang": 1.594, "bond_order": 0.65, "charge": -0.57, "hydrogen_bonds_accepted": 0, "angle_from_the_leaving_atom": 116}, {"atoms": "Si2–F3", "group": "F", "length_ang": 1.6, "bond_order": 0.64, "charge": -0.58, "hydrogen_bonds_accepted": 0, "angle_from_the_leaving_atom": 109}, {"atoms": "Si2–F4", "group": "F", "length_ang": 1.595, "bond_order": 0.65, "charge": -0.57, "hydrogen_bonds_accepted": 0, "angle_from_the_leaving_atom": 117}, {"atoms": "Si2–O7", "group": "OH₂", "length_ang": 3.067, "bond_order": 0.05, "charge": -0.81, "hydrogen_bonds_accepted": 0, "angle_from_the_leaving_atom": 79}]}, {"point": "intermediate 1", "what": "an adduct", "molecules": "Si₂H₆NOF₃ + H₂O", "free_energy_at_25_C_kJ_per_mol": {"ωB97M-V": 12.0, "PBE0-D3(BJ)": 13.9, "r²SCAN-D4": 8.0, "LC-ωPBE-D3(BJ)": 12.7, "CCSD(T)": 19.0, "ωB97M-V in C-PCM": 14.1}, "energy_without_thermal_terms_by_ωB97M-V_kJ_per_mol": -38.2, "centre": "Si2", "centre's_charge": 1.99, "centre's_neighbours": [{"atoms": "Si2–N5", "group": "NH(Si), which leaves", "length_ang": 1.7, "bond_order": 0.81, "charge": -1.2, "hydrogen_bonds_accepted": 0}, {"atoms": "Si2–F1", "group": "F", "length_ang": 1.629, "bond_order": 0.6, "charge": -0.6, "hydrogen_bonds_accepted": 0, "angle_from_the_leaving_atom": 123}, {"atoms": "Si2–F3", "group": "F", "length_ang": 1.672, "bond_order": 0.53, "charge": -0.62, "hydrogen_bonds_accepted": 0, "angle_from_the_leaving_atom": 94}, {"atoms": "Si2–F4", "group": "F", "length_ang": 1.627, "bond_order": 0.6, "charge": -0.6, "hydrogen_bonds_accepted": 0, "angle_from_the_leaving_atom": 125}, {"atoms": "Si2–O7", "group": "OH₂", "length_ang": 1.925, "bond_order": 0.39, "charge": -0.7, "hydrogen_bonds_accepted": 0, "angle_from_the_leaving_atom": 88}]}, {"point": "saddle 2", "what": "Between the two ends of its descents, H13 moves from O7 to N5 and H14 moves from O8 to O7.", "unstable_mode_per_cm": "118i", "that_mode_mostly_changes": ["N5–H13"], "free_energy_at_25_C_kJ_per_mol": {"ωB97M-V": 56.9, "PBE0-D3(BJ)": 55.7, "r²SCAN-D4": 47.9, "LC-ωPBE-D3(BJ)": 55.6, "CCSD(T)": 69.8, "ωB97M-V in C-PCM": 67.4}, "energy_without_thermal_terms_by_ωB97M-V_kJ_per_mol": -2.8, "centre": "Si2", "centre's_charge": 1.97, "centre's_neighbours": [{"atoms": "Si2–N5", "group": "NH(Si), which leaves", "length_ang": 1.742, "bond_order": 0.72, "charge": -1.19, "hydrogen_bonds_accepted": 1}, {"atoms": "Si2–F1", "group": "F", "length_ang": 1.693, "bond_order": 0.51, "charge": -0.65, "hydrogen_bonds_accepted": 0, "angle_from_the_leaving_atom": 92}, {"atoms": "Si2–F3", "group": "F", "length_ang": 1.709, "bond_order": 0.49, "charge": -0.64, "hydrogen_bonds_accepted": 0, "angle_from_the_leaving_atom": 91}, {"atoms": "Si2–F4", "group": "F", "length_ang": 1.64, "bond_order": 0.61, "charge": -0.59, "hydrogen_bonds_accepted": 0, "angle_from_the_leaving_atom": 125}, {"atoms": "Si2–O8", "group": "OH", "length_ang": 1.715, "bond_order": 0.61, "charge": -0.85, "hydrogen_bonds_accepted": 1, "angle_from_the_leaving_atom": 115}], "other_changing_bonds": [{"atoms": "N5–H13", "length_ang": 2.01, "bond_order": 0.07}, {"atoms": "O7–H14", "length_ang": 1.058, "bond_order": 0.59}, {"atoms": "O8–H14", "length_ang": 1.478, "bond_order": 0.22}]}, {"point": "intermediate 2", "what": "an adduct", "molecules": "Si₂H₆NOF₃ + H₂O", "free_energy_at_25_C_kJ_per_mol": {"ωB97M-V": -19.8, "PBE0-D3(BJ)": -18.3, "r²SCAN-D4": -24.4, "LC-ωPBE-D3(BJ)": -21.1, "CCSD(T)": -13.7, "ωB97M-V in C-PCM": -20.4}, "energy_without_thermal_terms_by_ωB97M-V_kJ_per_mol": -73.9, "centre": "Si2", "centre's_charge": 2.01, "centre's_neighbours": [{"atoms": "Si2–N5", "group": "NH₂(Si), which leaves", "length_ang": 1.974, "bond_order": 0.42, "charge": -0.95, "hydrogen_bonds_accepted": 0}, {"atoms": "Si2–F1", "group": "F", "length_ang": 1.671, "bond_order": 0.56, "charge": -0.63, "hydrogen_bonds_accepted": 0, "angle_from_the_leaving_atom": 177}, {"atoms": "Si2–F3", "group": "F", "length_ang": 1.632, "bond_order": 0.59, "charge": -0.6, "hydrogen_bonds_accepted": 0, "angle_from_the_leaving_atom": 87}, {"atoms": "Si2–F4", "group": "F", "length_ang": 1.633, "bond_order": 0.59, "charge": -0.6, "hydrogen_bonds_accepted": 0, "angle_from_the_leaving_atom": 86}, {"atoms": "Si2–O7", "group": "OH", "length_ang": 1.635, "bond_order": 0.76, "charge": -0.93, "hydrogen_bonds_accepted": 0, "angle_from_the_leaving_atom": 87}]}, {"point": "held point 1", "what": "No lower saddle was found for this part, in which Si2–N5 breaks. In its place this is the structure relaxed with Si2–N5 held apart, from which DFT falls to the bonded side when it's let go.", "force_left_on_that_bond_eV_per_ang": 0.09, "free_energy_at_25_C_kJ_per_mol": {"ωB97M-V": -6.4, "PBE0-D3(BJ)": -5.7, "r²SCAN-D4": -13.3, "LC-ωPBE-D3(BJ)": -2.6, "CCSD(T)": -3.0, "ωB97M-V in C-PCM": -10.4}, "energy_without_thermal_terms_by_ωB97M-V_kJ_per_mol": -43.8, "centre": "Si2", "centre's_charge": 2.12, "centre's_neighbours": [{"atoms": "Si2–N5", "group": "NH₂(Si), which leaves", "length_ang": 3.417, "bond_order": 0.03, "charge": -1.04, "hydrogen_bonds_accepted": 0}, {"atoms": "Si2–F1", "group": "F", "length_ang": 1.59, "bond_order": 0.65, "charge": -0.57, "hydrogen_bonds_accepted": 0, "angle_from_the_leaving_atom": 71}, {"atoms": "Si2–F3", "group": "F", "length_ang": 1.59, "bond_order": 0.65, "charge": -0.57, "hydrogen_bonds_accepted": 0, "angle_from_the_leaving_atom": 71}, {"atoms": "Si2–F4", "group": "F", "length_ang": 1.593, "bond_order": 0.64, "charge": -0.58, "hydrogen_bonds_accepted": 0, "angle_from_the_leaving_atom": 173}, {"atoms": "Si2–O7", "group": "OH", "length_ang": 1.58, "bond_order": 0.87, "charge": -0.93, "hydrogen_bonds_accepted": 0, "angle_from_the_leaving_atom": 79}]}, {"point": "the products' complex", "molecules": "SiH₂O₂F₃⁻ + SiH₆N⁺", "free_energy_at_25_C_kJ_per_mol": {"ωB97M-V": -42.9, "PBE0-D3(BJ)": -39.5, "r²SCAN-D4": -49.2, "LC-ωPBE-D3(BJ)": -43.8, "CCSD(T)": -34.4, "ωB97M-V in C-PCM": -42.5}, "energy_without_thermal_terms_by_ωB97M-V_kJ_per_mol": -102.2, "centre": "Si2", "centre's_charge": 2.0, "centre's_neighbours": [{"atoms": "Si2–N5", "group": "NH₃(Si), which leaves", "length_ang": 3.824, "bond_order": 0, "charge": -0.79, "hydrogen_bonds_accepted": 0}, {"atoms": "Si2–F1", "group": "F", "length_ang": 1.643, "bond_order": 0.58, "charge": -0.61, "hydrogen_bonds_accepted": 0}, {"atoms": "Si2–F3", "group": "F", "length_ang": 1.7, "bond_order": 0.49, "charge": -0.64, "hydrogen_bonds_accepted": 0}, {"atoms": "Si2–F4", "group": "F", "length_ang": 1.713, "bond_order": 0.5, "charge": -0.66, "hydrogen_bonds_accepted": 0}, {"atoms": "Si2–O7", "group": "OH", "length_ang": 1.665, "bond_order": 0.72, "charge": -0.93, "hydrogen_bonds_accepted": 0}, {"atoms": "Si2–O8", "group": "OH", "length_ang": 1.679, "bond_order": 0.67, "charge": -0.88, "hydrogen_bonds_accepted": 1}], "imaginary_modes_counted_as_real_per_cm": ["15i"]}], "barrier": {"at_25_C_kJ_per_mol": {"ωB97M-V": 56.9, "PBE0-D3(BJ)": 55.7, "r²SCAN-D4": 47.9, "LC-ωPBE-D3(BJ)": 55.6, "CCSD(T)": 69.8, "ωB97M-V in C-PCM": 67.4}, "range_over_the_methods_kJ_per_mol": 21.9, "that_range_as_percent_of_ωB97M-V's_barrier": 38, "by_ωB97M-V_it_runs": "from the separate reactants to saddle 2", "its_parts_by_ωB97M-V_kJ_per_mol": {"energy_in_a_vacuum": 54.0, "the_continuum": -56.9, "zero_point_energy": 14.7, "thermal_enthalpy": -8.1, "minus_T_times_entropy": 53.2}, "the_same_rise_by_the_structures'_B3LYP-D4_kJ_per_mol": 57.1}, "rates": [{"celsius": 25, "barrier_by_ωB97M-V_kJ_per_mol": 56.9, "log10_of_the_rate_per_second_in_pure_water": {"ωB97M-V": 2.8, "PBE0-D3(BJ)": 3.0, "r²SCAN-D4": 4.4, "LC-ωPBE-D3(BJ)": 3.1, "CCSD(T)": 0.6, "ωB97M-V in C-PCM": 1.0}}, {"celsius": 80, "barrier_by_ωB97M-V_kJ_per_mol": 66.5, "log10_of_the_rate_per_second_in_pure_water": {"ωB97M-V": 3.0, "PBE0-D3(BJ)": 3.2, "r²SCAN-D4": 4.4, "LC-ωPBE-D3(BJ)": 3.2, "CCSD(T)": 1.1, "ωB97M-V in C-PCM": 1.5}}, {"celsius": 160, "barrier_by_ωB97M-V_kJ_per_mol": 80.5, "log10_of_the_rate_per_second_in_pure_water": {"ωB97M-V": 3.3, "PBE0-D3(BJ)": 3.4, "r²SCAN-D4": 4.3, "LC-ωPBE-D3(BJ)": 3.4, "CCSD(T)": 1.7, "ωB97M-V in C-PCM": 2.0}}], "net_reaction": {"about": "That bond's reaction with the neutral reagent, between separate molecules in the continuum with no explicit water, each at 1 mol/L but for water, which is pure. Against eight measured equilibria, ωB97M-V's net reactions are 28 kJ/mol (109%) too favourable for the four in which HF replaces a borate's OH, and 6 (47%) off on average for the rest.", "smiles": "F[Si](F)(F)N[SiH3] + O >> N[SiH3] + O[Si](F)(F)F", "free_energy_at_25_C_kJ_per_mol": {"ωB97M-V": -30.4, "PBE0-D3(BJ)": -28.5, "r²SCAN-D4": -34.3, "LC-ωPBE-D3(BJ)": -26.5, "CCSD(T)": -30.7, "ωB97M-V in C-PCM": -35.9}, "energy_without_thermal_terms_by_ωB97M-V_kJ_per_mol": -14.7}, "other_saddles_or_held_points": {"about": "These are the structures' own B3LYP-D4 energies, with no thermal terms, above the reactants' complex. None is on the paths above.", "list": [{"between": ["intermediate 1", "an adduct"], "is_a_saddle": true, "energy_kJ_per_mol": 17.7, "changing_bonds_ang": ["O–H 2.54"]}, {"between": ["intermediate 2", "an adduct"], "is_a_saddle": true, "energy_kJ_per_mol": 30.5, "changing_bonds_ang": ["N–H 2.05"]}]}, "starts_in_the_search": 12539, "series": ["Si–NHSiH₃, with NH₂ or F on the centre, in which what changes is the number of F groups on the centre", "Si–NHSiH₃, with OH or F on the centre, in which what changes is the number of F groups on the centre", "SiF–NHSiH₃, with F or NHSiH₃ on the centre, in which what changes is the number of NHSiH₃ groups on the centre", "SiF₃ bound to N, in which what changes is the group that leaves", "SiF₃ bound to SiH₃ through a bridge, in which what changes is the bridge", "SiF₃–NHSiH₃ with each etchant"], "structures_ang": {"the separate cluster": ["F -2.493 -0.786 0.443", "Si -0.960 -1.150 0.191", "F -0.866 -1.523 -1.352", "F -0.737 -2.488 1.025", "N 0.131 0.044 0.590", "Si 0.981 1.204 -0.412", "H 0.312 0.137 1.595", "H 0.671 2.580 0.040", "H 0.517 0.998 -1.800", "H 2.444 0.985 -0.320"], "the reactants' complex": ["F 0.053 2.050 -1.220", "Si -0.939 0.821 -0.981", "F -1.855 0.767 -2.283", "F -1.865 1.316 0.220", "N -0.209 -0.639 -0.686", "Si -0.004 -2.053 -1.687", "O 0.970 -0.640 1.951", "O 0.890 2.122 2.148", "H 0.217 -0.714 0.262", "H 1.432 -2.410 -1.770", "H -0.528 -1.737 -3.035", "H -0.743 -3.208 -1.121", "H 0.938 0.338 2.076", "H 0.364 -0.997 2.617", "H -0.020 2.457 2.143", "H 1.301 2.525 1.366"], "saddle 1": ["F -2.113 0.663 -1.433", "Si -1.459 -0.683 -0.886", "F -2.696 -1.562 -0.377", "F -0.950 -1.474 -2.175", "N -0.383 -0.503 0.371", "Si -0.280 -1.319 1.912", "O 0.712 1.018 -2.226", "O 1.803 1.530 0.287", "H 0.354 0.207 0.248", "H -0.742 -0.444 3.019", "H -1.127 -2.531 1.857", "H 1.133 -1.689 2.164", "H 0.181 1.767 -2.534", "H 1.167 1.348 -1.423", "H 1.669 2.372 0.748", "H 2.731 1.298 0.446"], "intermediate 1": ["F -1.562 1.226 -0.945", "Si -0.990 -0.292 -0.804", "F -2.441 -0.867 -0.203", "F -1.151 -1.116 -2.198", "N -0.093 -0.815 0.541", "Si -0.707 -1.577 1.980", "O 0.653 0.349 -1.578", "O 1.919 2.148 -0.218", "H 0.918 -0.691 0.520", "H -1.689 -0.722 2.693", "H -1.352 -2.884 1.703", "H 0.462 -1.802 2.866", "H 0.606 0.617 -2.511", "H 1.155 1.081 -1.078", "H 1.464 3.006 -0.207", "H 2.807 2.340 -0.560"], "saddle 2": ["F -0.857 -0.852 -2.022", "Si 0.537 -0.468 -1.140", "F 1.985 -0.062 -0.327", "F 1.384 -1.554 -2.031", "N -0.259 -0.807 0.372", "Si 0.517 -0.949 1.928", "O -1.446 1.774 -0.108", "O 0.382 1.149 -1.689", "H -1.127 -1.337 0.285", "H 1.021 0.364 2.396", "H 1.640 -1.919 1.947", "H -0.522 -1.424 2.878", "H -1.313 0.904 0.368", "H -0.741 1.688 -0.894", "H 1.149 1.710 -1.485", "H -2.351 1.781 -0.478"], "intermediate 2": ["F -1.759 -1.717 0.215", "Si -0.984 -0.271 0.531", "F -2.400 0.538 0.573", "F -0.459 -0.812 1.979", "N -0.119 1.442 0.996", "Si 1.690 1.500 0.883", "O -0.034 -0.288 -0.799", "O -0.172 -2.293 -2.616", "H -0.513 2.164 0.379", "H 2.217 0.176 1.260", "H 2.032 1.871 -0.502", "H 2.149 2.535 1.834", "H -0.050 -3.169 -2.216", "H -0.121 -1.053 -1.426", "H -0.428 1.715 1.937", "H -1.050 -2.337 -3.028"], "held point 1": ["F -1.453 1.666 -1.065", "Si -2.174 0.291 -0.726", "F -1.885 -0.703 -1.933", "F -3.730 0.622 -0.817", "N 1.197 -0.234 -0.918", "Si 1.830 1.204 -0.214", "O -1.885 -0.286 0.716", "O 0.143 -1.610 1.651", "H -0.153 -2.440 2.058", "H 3.260 1.139 0.213", "H 1.720 2.302 -1.206", "H 1.031 1.523 0.995", "H 1.071 -1.051 -0.320", "H 1.512 -0.514 -1.846", "H 0.590 -1.126 2.364", "H -1.072 -0.785 1.048"], "the products' complex": ["F 2.814 -0.381 -1.392", "Si 1.277 0.194 -1.474", "F 0.755 -1.072 -0.467", "F 1.826 1.494 -2.445", "N -0.594 0.271 1.860", "Si -1.628 -1.146 1.309", "O 0.285 -0.372 -2.686", "O 0.779 1.265 -0.280", "H -0.024 0.681 1.067", "H -2.105 -0.805 -0.040", "H -0.789 -2.351 1.384", "H -2.734 -1.191 2.286", "H 0.324 0.155 -3.497", "H -1.162 1.042 2.239", "H 0.908 2.205 -0.471", "H 0.067 0.012 2.606"]}, "run_times": ["search by a learned potential (OrbMol-v2) plus a model of solvation (16 atoms): 813 s on 16 vCPUs (AMD EPYC).", "convergence of saddles, with the descents to their ends, by B3LYP-D4 in C-PCM water, in PySCF, 5 runs (16 atoms): 365 to 545 s each on 4 vCPUs (AMD EPYC).", "relaxation of the lowest candidates by B3LYP-D4 in C-PCM water, in PySCF, 9 runs (3 to 16 atoms): 16 to 407 s each on 4 vCPUs (AMD EPYC).", "vibrations by B3LYP-D4 in C-PCM water, in PySCF, 7 runs (16 atoms): 167 to 307 s each on 16 vCPUs (AMD EPYC, Intel Xeon).", "def2-TZVPD single points in PySCF, in four functionals in SMD water, and in ωB97M-V also in C-PCM and a vacuum, 14 runs (3 to 16 atoms): 18 to 316 s each on 4 vCPUs (AMD EPYC, Intel Xeon).", "search by a learned potential (OrbMol-v2) plus a model of solvation, 5 runs (3 to 10 atoms): 10 to 213 s each on 4 vCPUs (AMD EPYC).", "vibrations by B3LYP-D4 in C-PCM water, in PySCF, 5 runs (3 to 10 atoms): 7 to 110 s each on 4 vCPUs (AMD EPYC)."]}